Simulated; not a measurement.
{"material": "amorphous Zr₃₉Te₆₁ oxide", "nominal_atomic_percent": {"O": 66.67, "Te": 20.33, "Zr": 13.0}, "how_its_cells_were_made": "The learned potential PET-MAD-S 1.6 cooled 6 melts of about 100 atoms (starting temperature 3200 to 3900 K) at 71 to 85 K/ps, with its pressure corrected to DFT's, to 45% of their starting temperature, and then to 300 K in a few ps. VASP, in r²SCAN+rVV10 without spin, then relaxed each glass's atoms and volume at 0 K. Springs kept the hot anions from pairing. So fast a quench leaves more disorder than a real glass has, and the composition may really crystallise or unmix.", "cell": "Number 2 of 6. One cell's values scatter about the glass's.", "atoms_in_the_cell": {"O": 66, "Te": 20, "Zr": 13}, "structure": {"method": "A learned potential's quench, last relaxed in r²SCAN+rVV10 by our DFT code.", "cubic_cell_side_angstrom": 11.52, "positions_angstrom": {"O": [[3.02, 5.06, 0.93], [0.41, 8.13, 0.91], [10.43, 3.63, 0.87], [1.76, 9.65, 7.38], [5.69, 10.28, 8.84], [0.97, 1.04, 8.04], [2.94, 0.23, 10.61], [1.15, 8.3, 5.06], [7.38, 4.08, 2.69], [5.6, 1.27, 7.36], [8.54, 0.13, 0.55], [5.63, 8.94, 0.53], [0.18, 5.55, 2.22], [9.91, 10.07, 2.6], [10.09, 3.98, 3.84], [9.75, 7.51, 4.09], [4.16, 5.66, 8.4], [8.21, 3.78, 9.14], [8.11, 1.68, 4.3], [7.99, 5.55, 5.21], [4.92, 7.92, 6.95], [8.42, 10.66, 4.71], [6.47, 0.94, 2.34], [5.6, 4.05, 9.96], [2.44, 10.8, 4.38], [9.57, 2.11, 10.69], [0.09, 5.55, 10.76], [2.58, 6.69, 10.55], [9.73, 1.14, 6.27], [0.48, 11.33, 1.49], [7.21, 9.97, 2.38], [2.34, 6.62, 3.19], [3.65, 0.36, 1.68], [1.15, 9.4, 10.26], [4.94, 6.56, 2.55], [8.31, 10.39, 7.5], [5.83, 0.23, 11.35], [4.39, 3.04, 2.27], [2.52, 3.67, 9.73], [5.17, 1.74, 4.91], [7.08, 6.4, 9.26], [7.4, 6.88, 1.82], [4.88, 10.66, 5.58], [7.34, 0.94, 9.39], [10.11, 5.65, 8.64], [7.18, 7.84, 4.3], [2.97, 6.31, 5.79], [4.39, 9.47, 2.87], [10.35, 7.9, 9.98], [11.37, 0.14, 4.28], [10.92, 7.86, 7.23], [5.32, 6.47, 11.38], [8.72, 5.5, 11.32], [0.55, 2.52, 5.49], [2.34, 4.05, 4.18], [3.58, 11.48, 8.1], [7.76, 8.91, 9.99], [11.38, 3.09, 9.01], [5.29, 4.59, 4.15], [9.85, 1.43, 2.41], [9.12, 8.25, 0.67], [1.14, 5.21, 7.72], [0.5, 2.38, 2.88], [1.62, 2.22, 0.6], [11.06, 10.5, 8.39], [0.08, 0.55, 10.41]], "Te": [[1.31, 6.46, 4.76], [0.05, 6.76, 8.92], [7.11, 9.13, 8.28], [3.65, 9.43, 4.61], [5.28, 0.6, 9.22], [0.27, 10.33, 3.06], [8.54, 7.3, 5.53], [3.37, 1.62, 0.32], [9.95, 4.9, 2.21], [8.0, 0.4, 6.04], [1.84, 2.22, 4.15], [4.12, 0.8, 6.23], [0.02, 9.58, 6.7], [3.39, 7.15, 7.53], [10.97, 9.23, 11.19], [10.7, 1.05, 8.78], [1.56, 3.44, 8.11], [4.39, 7.64, 1.04], [7.7, 1.53, 11.18], [6.69, 4.71, 8.57]], "Zr": [[6.06, 2.68, 3.4], [3.67, 4.84, 2.88], [1.76, 10.95, 9.14], [8.34, 0.14, 2.77], [10.33, 2.05, 4.36], [9.87, 4.31, 10.25], [1.3, 6.3, 0.63], [11.22, 1.6, 0.83], [6.74, 5.8, 3.45], [3.82, 5.12, 10.42], [7.63, 7.13, 11.22], [8.52, 8.48, 2.56], [5.46, 10.82, 1.57]]}}, "density": {"method": "The volume that VASP's r²SCAN+rVV10 gave after the learned potential's quench.", "known_error": "It was 4% from the measured density (root mean square) in 45 oxide glasses and dense films.", "g_per_cm3": 5.21}, "thermal_conductivity": {"method": "Calculated by the harmonic theory of Allen and Feldman, in r²SCAN+rVV10 without spin, by our plane-wave PAW DFT code. That relaxed the cell's atoms again at its volume, to 0.003 eV/Å, and found its force constants by perturbation theory, at 500 eV and Γ. They were interpolated to 4×4×4 wavevectors, with the long-ranged forces of the Born charges. A mode's diffusivity sums its couplings to the others by the heat flux, and we gave that sum's delta function a Gaussian's standard deviation of 1 meV, which is four spacings of the lower half of the modes. The modes have Bose–Einstein statistics, and the structure is frozen at every temperature. Anharmonicity, the long free paths of sound waves, any electrons' heat and a film's interfaces are left out.", "known_error": "It usually reads low, and it failed its check on films. For about 55 bulk oxide glasses at room temperature, it gave a median 0.8 of the measured value, and 0.65 to 1.1 for eight in ten. About a quarter of those were measured as diffusivities, which we multiplied by our own heat capacities. For 19 oxide and nitride films the median was 0.8 too, but that range was 0.5 to 1.6, and it predicted the changes between one laboratory's films no better than assuming none. In–Zn and In–Ga–Zn oxides read 0.45 to 0.75, and no oxide of Hf or Zr could be checked. Other temperatures are nearly unchecked, and the cold values can be much lower still, as Si₃N₄'s was at 100 K.", "cautions": ["Some of these results are doubtful; see the notes after them."], "at_300_k_w_per_m_k": 0.568, "along_x_y_and_z_at_300_k_w_per_m_k": [0.576, 0.583, 0.546], "by_temperature_w_per_m_k": {"100 K": 0.31, "150 K": 0.408, "200 K": 0.479, "250 K": 0.531, "300 K": 0.568, "400 K": 0.615, "500 K": 0.642, "600 K": 0.658}, "notes_on_the_results": {"cautions": ["In this cell, some interpolated modes away from Γ are imaginary, and are left out."]}}, "dielectric_response": {"method": "Perturbation theory in r²SCAN+rVV10 by our DFT code, on a shifted 2×2×2 mesh, with the ions' part from the harmonic modes at Γ. One soft mode can dominate that part in a cell.", "known_error": "These weren't themselves checked against measurements. In 356 oxide cells both constants were a median 2% above those of a method in VASP, whose static constant erred by about 25% against measured oxides. That one was 1.6 to 1.8 times too high for five of nine films with much La or Zr, and only 0.4 to 0.6 of the four highest measured constants, those of Nb₂O₅, SrTa₂O₆, LaLuO₃ and a bismuth borate.", "electronic_dielectric_constant": 4.29, "static_dielectric_constant": 23.0, "mean_born_charges_e": {"O": -2.24, "Te": 4.01, "Zr": 5.18}}, "run_times": ["r²SCAN+rVV10 relaxation, perturbation theory with a field and Allen–Feldman sums in our DFT code (99 atoms): 656 s on 16 vCPUs (AMD EPYC)."]}